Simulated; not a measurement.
{"title": "Selective deposition: a molecule's loss from a full layer of MeSH [methanethiol] on bare Cu(111), by heat", "notation": "A star marks what is bound to the surface. Where an atom or a bond is called the face's, it may be the layer's.", "scope": "Only a few sorts of loss were searched, and “the by-product” is whatever leaves the layer. The molecule's going back as it came isn't among them. What a scission leaves on the metal wasn't followed further. No other isomer of what leaves was searched.", "series": [{"series": "Selective deposition: a molecule's loss from a layer of MeSH [methanethiol] on each surface, by heat", "what_changes": "the surface"}, {"series": "Selective deposition: a molecule's loss from a layer of each inhibitor on bare Cu(111), by heat", "what_changes": "the inhibitor"}], "method": {"slab": "The slab was cut from the bulk crystal, with 4 atomic layers. The lowest 2 are held at the bulk's places. Its pattern was then repeated in a wider cell. It carries a layer of CH₃S from MeSH, held by S–Cu bonds (MeSH → CH₃S* + ½ H₂), with 9 in the cell, or 6.1 per nm². Learned potentials proposed that packing, and it's full by our own criterion. For each sort of loss up to three molecules were tried, from the half that the potential finds better held (or the nearest pairs, for a disulfide), and the easiest is given. A weaker one may go sooner, and the last ones later. For this record DFT relaxed all but the 54 held atoms of the slab's 153 (Cu₁₀₈C₉H₂₇S₉), in a periodic cell of 13.08 by 13.08 Å at 120° (1.48 nm²) that is 25 Å high.", "dft": "Plane-wave PAW DFT, with a cutoff of 510 eV (around which the plane waves fade out), a 2×2 mesh of k-points shifted from Γ by 0.5 and 0.5 of a step, Gaussian smearing of 0.2 eV and a dipole correction. Each gas is one molecule in a box, at the same cutoff. Structures were converged on r²SCAN+rVV10's own forces, to 0.03 eV/Å unless a doubt says otherwise, by our optimiser, in which a learned potential only chooses the next point. Each energy is then a single point with a search for lower electronic states, magnetic ones included. The values in optB88-vdW, rev-vdW-DF2 and RPBE are such single points on r²SCAN+rVV10's structures, and not those methods' own minima or saddles. RPBE has no dispersion term, so can put a state that dispersion binds, as it does a large adsorbed molecule, far too high.", "search_for_reactions": "The sorts of reaction were chosen by rule, from the molecule's groups and the face's sites. Each was searched with the potential PET-MAD (PET-MAD-S 1.6, learned from r²SCAN without spin), with D3(BJ) added, from many conformers at a few sites of each kind, by climbing from half-made bonds and by driving them. DFT followed the likeliest paths of the likeliest sorts, going by their tops and by how firmly their products are held. A product is its own path's, and a lower one may lie at another site. A saddle has a negative curvature in DFT, and was followed down on both sides. No barrier was searched for between the layer and a path's own start. A lower path, or another reaction altogether, may exist.", "warnings": "The optimiser's points go through the program's interface for dynamics, which can warn of a trajectory's energy whenever the search jumps to an unrelated structure. A real change of electronic state at a given structure shows against its single point, and is then listed as a doubt.", "states": "All of these are r²SCAN+rVV10's, unless a key names another method. An atom's number is its place in the cell, and a bonded neighbour is any atom within about 1.3 times the sum of the covalent radii, which at a saddle can be a mere contact. Energies count from the surface before the step, with any arriving gas far away. An imaginary wavenumber is from DFT's curvature along a direction that the optimiser's model gave, so its size is a lower limit. The dipole is the whole cell's, and is positive where its positive end is on top. Lists of vibrations hold the other atoms still, and so can give a smaller imaginary one. Positions are those of the molecule and the atoms that hold it, with the vacuum along +z."}, "known_errors": ["This method's transition states missed our check against measurements: r²SCAN+rVV10 put 18 of 19, mostly of small molecules on silicon and metals, lower against the gas than experiments do, and was off by 0.38 eV on average (76% of their mean size, or 3.7 decades in a rate at 250 °C), and rev-vdW-DF2 by 0.30 eV (59%). A second check judged r²SCAN+rVV10's mean errors by pass marks that we fixed beforehand. Its measurements are mostly of small molecules, and its desorptions mostly of weakly bound ones, near 200 K. The 55 free-energy barriers to desorption from metals were 22% off, mostly too high, which passes, but is no better than guessing one value for all (rev-vdW-DF2 was 30% off, mostly too low, and misses). Without Au and Ag r²SCAN+rVV10's error is 32%, which would miss. The 31 on bare oxides and graphite were 18% off, which passes (rev-vdW-DF2 was 29% off, and misses). The 20 prefactors of desorption were 1.5 decades off, mostly too high, which only just passes, but is no better than guessing one value for all. The 16 free-energy barriers to a first reaction on metals were 26% off, mostly too low, which misses (rev-vdW-DF2 was 26% off, mostly too low, and misses). The 14 free-energy barriers to a layer's decomposition on metals were 51% off, mostly too high, which misses, and is no better than guessing one value for all (rev-vdW-DF2 was 50% off, and misses). The worst was four times too high, in a perfect layer that left its fragments no free site, and 3 more layers gave no value. The 10 chances that a precursor reacts at a collision were 4.2 decades off, too high in 8, which misses, and is no better than guessing one value for all (rev-vdW-DF2 was 4.0 decades off, too high in 8, and misses). About half of those references are our estimates from the dose that saturates a face, whereas the calculation is for its best site. The 12 chances that H₂ or CH₄ reacts at a collision with a metal were 1.6 decades off, too high in 12, which passes (rev-vdW-DF2 was 1.0 decades off, too high in 10, and passes). The 43 full layers' densities were 27% off, which misses. On metals the outcome was right for 42 of 43 molecules that react on heating, and 18 of 27 that leave whole, which misses. Another 5 of its slowest cases hadn't ended. No rate was checked for a precursor of Mo, Ru or Hf, on a native oxide, or for any precursor on a layer.", "Outside the rates, energies are electronic ones, extrapolated to no smearing, with no zero-point, thermal or entropy terms and no spin–orbit coupling. They hold for this slab and coverage, and the slab's size wasn't varied for this case.", "The layer is one small, perfect patch, and its neighbours' rearranging adds noise to every energy. A molecule beside a gap, a step or an earlier loss may go much sooner. One that has made further bonds to the face or to its neighbours, which this layer leaves out, may go much later.", "These are calculated steps on ideal slabs, and no forecast of whether or where a film grows, even where the methods agree. A rule that we built on such steps called 22 of 50 published cases of selective deposition rightly (44%), where always saying “no selectivity” gets 25."], "doubts": ["Some of these results are doubtful; see the notes after them."], "reactions": [{"sort": "S–C scission", "equation": "CH₃S* → CH₃* + S*", "reacting_bonds": {"where_the_path's_search_began": "with the C brought to a Cu atom bonded to nine Cu and one S, for the second molecule that was tried", "bonds_to_break": ["S130–C129"], "pairs_that_the_search_drew_together": ["C129–Cu107"]}, "outcome": "One saddle was found on the path.", "doubts": ["Some of these results are doubtful; see the notes after them."], "values": [{"quantity": "energy of the highest saddle, from the surface before it", "eV": {"r²SCAN+rVV10": 1.35, "optB88-vdW": 1.28, "rev-vdW-DF2": 1.27, "RPBE": 1.38}, "agreement": "The slab's 3 methods with dispersion agree on the sign, and span 0.08 eV, or 6% of r²SCAN+rVV10's value. RPBE, without dispersion, has the same sign as r²SCAN+rVV10."}, {"quantity": "reaction energy with all the products on the surface, from the surface before it", "eV": {"r²SCAN+rVV10": 0.41, "optB88-vdW": 0.63, "rev-vdW-DF2": 0.56, "RPBE": 0.93}, "agreement": "The slab's 3 methods with dispersion agree on the sign, and span 0.22 eV, or 54% of r²SCAN+rVV10's value. RPBE, without dispersion, has the same sign as r²SCAN+rVV10."}], "states": [{"state": "the path's start", "is": "a minimum", "energy_eV": 0.0, "lengths_Å": {"S130–C129": 1.84, "C129–Cu107": 3.1}}, {"state": "the saddle", "is": "a saddle", "energy_eV": 1.35, "lengths_Å": {"S130–C129": 2.48, "C129–Cu107": 2.18}, "imaginary_wavenumber_per_cm": 272, "bonded_neighbours_Å": {"Cu107": "C129 2.18, S130 2.25, Cu88 2.51, Cu106 2.55, Cu105 2.57, Cu85 2.57, Cu89 2.60, Cu108 2.60", "C129": "H132 1.08, H133 1.09, H131 1.09, Cu107 2.18", "S130": "Cu108 2.18, Cu89 2.18, Cu107 2.25"}, "bader_charges_e": {"Cu107": 0.29, "C129": -0.2, "S130": -0.55}, "work_function_eV": 3.42, "dipole_e_Å": 1.25, "other_bonds_since_the_reactants": "Cu99–S145 formed"}, {"state": "the path's end", "is": "a minimum", "energy_eV": 0.41, "lengths_Å": {"S130–C129": 3.4, "C129–Cu107": 2.06}, "bonded_neighbours_Å": {"Cu107": "C129 2.06, 9 Cu at 2.45 to 2.64", "C129": "H132 1.09, H133 1.09, H131 1.10, Cu107 2.06, Cu85 2.28", "S130": "Cu108 2.16, Cu89 2.18, Cu99 2.36"}, "bader_charges_e": {"Cu107": 0.23, "C129": -0.33, "S130": -0.7}, "work_function_eV": 3.52, "dipole_e_Å": 1.17, "other_bonds_since_the_reactants": "Cu85–C129, Cu92–S120, Cu99–S130, Cu99–S145 and Cu101–S115 formed, and Cu85–S115 and Cu101–S120 parted"}], "vibrations_at_its_top": {"method": "r²SCAN+rVV10, harmonic, with imaginary wavenumbers written as negative", "moving_atoms": "CH3CuS", "zero_point_energy_less_the_reactants_eV": -0.07, "wavenumbers_per_cm": [3195, 3170, 3043, 1439, 1373, 1047, 671, 615, 330, 310, 219, 215, 192, 151, 134, 96, 84, -266]}, "positions_Å": {"the saddle": "Cu89 7.30 4.97 12.07; Cu107 5.13 6.26 12.69; Cu108 7.27 7.61 12.07; C129 4.85 6.18 14.84; S130 7.09 6.29 13.79; H131 4.23 5.29 14.77; H132 5.56 6.10 15.66; H133 4.29 7.11 14.87", "the path's end": "Cu85 3.00 5.03 12.20; Cu89 7.28 4.94 12.08; Cu99 9.42 6.30 12.38; Cu107 5.14 6.23 12.29; Cu108 7.21 7.62 12.08; C129 4.18 5.70 14.04; S130 7.52 6.30 13.77; H131 3.24 5.20 14.28; H132 4.98 5.11 14.48; H133 4.15 6.70 14.49"}, "notes_on_the_results": {"doubts": ["By the path's end, Cu92–S120 formed, and Cu101–S120 parted too. The energies include that."]}}, {"sort": "joining as a disulfide", "equation": "2 CH₃S* → (CH₃S)₂", "reacting_bonds": {"where_the_path's_search_began": "from neighbouring sites", "bonds_to_form": ["S110–S140"], "bonds_free_to_break_or_stay": ["S110–Cu87", "S110–Cu88", "S110–Cu92", "S140–Cu84", "S140–Cu86"]}, "outcome": "One saddle was found on the path.", "values": [{"quantity": "energy of the highest saddle, from the surface before it", "eV": {"r²SCAN+rVV10": 1.85, "optB88-vdW": 1.49, "rev-vdW-DF2": 1.5, "RPBE": 1.35}, "agreement": "The slab's 3 methods with dispersion agree on the sign, and span 0.36 eV, or 19% of r²SCAN+rVV10's value. RPBE, without dispersion, has the same sign as r²SCAN+rVV10."}, {"quantity": "reaction energy with all the products on the surface, from the surface before it", "eV": {"r²SCAN+rVV10": 1.83, "optB88-vdW": 1.46, "rev-vdW-DF2": 1.48, "RPBE": 1.26}, "agreement": "The slab's 3 methods with dispersion agree on the sign, and span 0.37 eV, or 20% of r²SCAN+rVV10's value. RPBE, without dispersion, has the same sign as r²SCAN+rVV10."}, {"quantity": "reaction energy with the by-product in the gas, from the surface before it", "eV": {"r²SCAN+rVV10": 2.83, "optB88-vdW": 2.28, "rev-vdW-DF2": 2.26, "RPBE": 0.37}, "agreement": "The slab's 3 methods with dispersion agree on the sign, and span 0.57 eV, or 20% of r²SCAN+rVV10's value. RPBE, without dispersion, has the same sign as r²SCAN+rVV10."}, {"quantity": "desorption energy of the by-product, which includes the surface's relaxation afterwards, with no barrier searched for", "eV": {"r²SCAN+rVV10": 1.0, "optB88-vdW": 0.83, "rev-vdW-DF2": 0.77, "RPBE": -0.89}, "agreement": "The slab's 3 methods with dispersion agree on the sign, and span 0.23 eV, or 23% of r²SCAN+rVV10's value. RPBE, without dispersion, has the opposite sign to r²SCAN+rVV10."}], "states": [{"state": "the saddle", "is": "a saddle", "energy_eV": 1.85, "lengths_Å": {"S110–S140": 2.24, "S110–Cu87": 2.44, "S110–Cu88": 3.34, "S110–Cu92": 3.74, "S140–Cu84": 2.3, "S140–Cu86": 2.35}, "angles_deg": {"Cu87–S110–S140": 75, "Cu88–S110–S140": 119, "Cu92–S110–S140": 106, "Cu84–S140–S110": 97, "Cu86–S140–S110": 113}, "imaginary_wavenumber_per_cm": 180, "bonded_neighbours_Å": {"Cu84": "S140 2.30, 9 Cu at 2.49 to 2.62", "Cu86": "S140 2.35, 9 Cu at 2.45 to 2.64", "Cu87": "S110 2.44, 9 Cu at 2.44 to 2.64", "Cu88": "9 Cu at 2.44 to 2.52", "Cu92": "9 Cu at 2.46 to 2.55", "S110": "C109 1.81, S140 2.24, Cu87 2.44", "S140": "C139 1.83, S110 2.24, Cu84 2.30, Cu86 2.35"}, "bader_charges_e": {"Cu84": 0.12, "Cu86": 0.07, "Cu87": 0.09, "Cu88": -0.01, "Cu92": 0.0, "S110": -0.09, "S140": -0.14}, "work_function_eV": 3.11, "dipole_e_Å": 1.51, "other_bonds_since_the_reactants": "Cu93–S125 parted"}, {"state": "the path's end", "is": "a minimum", "energy_eV": 1.83, "lengths_Å": {"S110–S140": 2.1, "S110–Cu87": 2.55, "S110–Cu88": 3.52, "S110–Cu92": 3.89, "S140–Cu84": 2.35, "S140–Cu86": 2.46}, "bonded_neighbours_Å": {"Cu84": "S140 2.35, 9 Cu at 2.49 to 2.60", "Cu86": "9 Cu at 2.46 to 2.61, S140 2.46", "Cu87": "9 Cu at 2.46 to 2.61, S110 2.55", "Cu88": "9 Cu at 2.46 to 2.52", "Cu92": "9 Cu at 2.46 to 2.54", "S110": "C109 1.81, S140 2.10, Cu87 2.55", "S140": "C139 1.83, S110 2.10, Cu84 2.35, Cu86 2.46"}, "bader_charges_e": {"Cu84": 0.11, "Cu86": 0.05, "Cu87": 0.07, "Cu88": -0.02, "Cu92": -0.01, "S110": -0.02, "S140": -0.09}, "work_function_eV": 3.03, "dipole_e_Å": 1.57, "other_bonds_since_the_reactants": "Cu93–S125 parted"}, {"state": "the surface after the step", "is": "a minimum", "bonded_neighbours_Å": {"Cu84": "9 Cu at 2.45 to 2.55", "Cu86": "9 Cu at 2.45 to 2.51", "Cu87": "9 Cu at 2.46 to 2.50", "Cu88": "9 Cu at 2.44 to 2.52", "Cu92": "9 Cu at 2.44 to 2.53"}, "bader_charges_e": {"Cu84": 0.0, "Cu86": -0.04, "Cu87": -0.04, "Cu88": -0.02, "Cu92": 0.0}, "work_function_eV": 3.55, "dipole_e_Å": 1.15, "other_bonds_since_the_reactants": "Cu93–S125 parted"}]}], "rates": {"about": "Rates are by transition-state theory, from each named method's energies on r²SCAN+rVV10's structures, with a value for each temperature. The spread is the range of the methods' logarithms. rev-vdW-DF2 and optB88-vdW are close kin, so their agreement shows little. Gases are ideal, with their translation, rigid rotation, symmetry number and spin. Calculated vibrations are r²SCAN+rVV10's harmonic ones, of the whole molecule and of the surface's light atoms that it engages. A small imaginary one counts as real, and any under 50 cm⁻¹ is raised to that. Estimated vibrations come from a rule of ours, which turns a gas's rigid motions into soft vibrations and is fitted to calculated ones, so their prefactors are only typical ones. On 919 calculated states, most of them outside that fit, it misses the free energy's thermal part by 12% on average (about 13-fold in a rate at 280 °C), and by far more with bulky ligands, so it's shifted to match a like calculated state where there is one. Every site is taken to cover 0.2 nm², to match the calculated one, to ignore its neighbours and to trap each molecule that strikes it while it's empty. Desorption follows from that by detailed balance. “At once” marks a constant over kT/h, about 10¹³ s⁻¹, where this theory fails and no spread is given. A reaction's rate is how fast an unreacted site is converted for good, if that were its only reaction. A product can fall back until its by-product leaves, or until a further step uses it up, which is assumed to take a second. Only the time that a site spends unreacted is counted, so a rate can exceed that step's. A layer's group that leaves as a molecule counts as lost only once it's in the gas. Tunnelling, other conformers and a weakly bound molecule's free gliding are left out, so the spread isn't the whole error. These are single steps on an ideal face, and not rates of growth.", "celsius": [150, 250, 350, 450], "reactions": [{"equation": "CH₃S* → CH₃* + S*", "note": "By r²SCAN+rVV10 at 150 °C its product mostly falls back, so its rate rests on the assumed further step, and would be higher if that is quicker, as when its parts move apart on the metal or one of them desorbs.", "vibrations": "calculated and estimated", "over_its_transition_state": {"log10_prefactor_per_second_at_250_C": 12.8, "arrhenius_activation_energy_eV_at_250_C": {"r²SCAN+rVV10": 1.31, "rev-vdW-DF2": 1.23, "optB88-vdW": 1.25}, "log10_rate_constant_per_second": {"r²SCAN+rVV10": [-2.7, 0.2, 2.2, 3.7], "rev-vdW-DF2": [-1.9, 0.9, 2.8, 4.2], "optB88-vdW": [-2.0, 0.8, 2.8, 4.2], "spread": [0.8, 0.7, 0.6, 0.5]}}, "log10_reverse_rate_constant_per_second": {"r²SCAN+rVV10": [1.8, 4.1, 5.6, 6.7], "rev-vdW-DF2": [4.5, 6.2, 7.4, 8.2], "optB88-vdW": [5.2, 6.8, 7.9, 8.6], "spread": [3.4, 2.7, 2.3, 1.9]}, "log10_rate_of_first_reaching_its_product_per_site_per_second": {"r²SCAN+rVV10": [-2.7, 0.2, 2.2, 3.7], "rev-vdW-DF2": [-1.9, 0.9, 2.8, 4.2], "optB88-vdW": [-2.0, 0.8, 2.8, 4.2], "spread": [0.8, 0.7, 0.6, 0.5]}, "log10_rate_per_site_per_second_if_it_were_the_only_reaction": {"r²SCAN+rVV10": [-4.6, -3.8, -3.3, -3.0], "rev-vdW-DF2": [-6.4, -5.3, -4.5, -4.0], "optB88-vdW": [-7.2, -5.9, -5.1, -4.5], "spread": [2.6, 2.1, 1.8, 1.5]}}, {"equation": "2 CH₃S* → (CH₃S)₂", "vibrations": "estimated", "over_its_transition_state": {"log10_prefactor_per_second_at_250_C": 12.8, "arrhenius_activation_energy_eV_at_250_C": {"r²SCAN+rVV10": 1.82, "rev-vdW-DF2": 1.47, "optB88-vdW": 1.45}, "log10_rate_constant_per_second": {"r²SCAN+rVV10": [-8.8, -4.7, -1.9, 0.2], "rev-vdW-DF2": [-4.6, -1.3, 1.0, 2.6], "optB88-vdW": [-4.5, -1.2, 1.1, 2.7], "spread": [4.3, 3.5, 3.0, 2.5]}}, "log10_reverse_rate_constant_per_second": {"r²SCAN+rVV10": [12.7, 12.8, 12.9, 13.0], "rev-vdW-DF2": [12.7, 12.8, 12.9, 13.0], "optB88-vdW": [12.5, 12.7, 12.8, 12.9], "spread": [0.2, 0.1, 0.1, 0.1]}, "desorption_of_its_by_product": {"log10_prefactor_per_second_at_250_C": 17.8, "arrhenius_activation_energy_eV_at_250_C": {"r²SCAN+rVV10": 0.97, "rev-vdW-DF2": 0.74, "optB88-vdW": 0.79}, "log10_rate_constant_per_second": {"r²SCAN+rVV10": [6.3, 8.5, 10.0, 11.1], "rev-vdW-DF2": [9.0, 10.7, 11.8, 12.6], "optB88-vdW": [8.4, 10.2, 11.4, 12.3], "spread": [2.7, 2.2, 1.8, 1.5]}}, "log10_rate_per_site_per_second_if_it_were_the_only_reaction": {"r²SCAN+rVV10": [-15.2, -8.9, -4.8, -1.8], "rev-vdW-DF2": [-8.3, -3.4, -0.2, 2.1], "optB88-vdW": [-8.7, -3.7, -0.4, 1.9], "spread": [6.9, 5.5, 4.6, 3.9]}}]}, "notes_on_the_results": {"doubts": ["In CH₃S* → CH₃* + S* nothing was followed to the gas. Its products lie where the path ended, which may be far above their lowest places. So the molecule may decompose nearly as fast as it crosses that top."]}, "run_times": ["r²SCAN+rVV10 relaxation, with the learned potential PET-MAD choosing the steps, 2 runs (143 to 153 atoms): 143 to 1,795 s each on 16 vCPUs (AMD EPYC, Intel Xeon).", "r²SCAN+rVV10 single point, with a search for lower electronic states, 8 runs (143 to 153 atoms): 716 to 1,369 s each on 16 vCPUs (AMD EPYC, Intel Xeon).", "search for the step's paths with the learned potential PET-MAD and D3(BJ), 2 runs (153 atoms): 2,536 to 3,209 s each on 32 vCPUs (AMD EPYC).", "r²SCAN+rVV10 search for saddles and their ends in the DFT code, with the learned potential PET-MAD choosing the steps, 2 runs (153 atoms): 1,813 to 3,779 s each on 16 vCPUs (AMD EPYC).", "rev-vdW-DF2 single point, with a search for lower electronic states (153 atoms): 559 s on 16 vCPUs (Intel Xeon).", "optB88-vdW single point, with a search for lower electronic states (153 atoms): 462 s on 16 vCPUs (AMD EPYC).", "RPBE single point, with a search for lower electronic states (153 atoms): 438 s on 16 vCPUs (AMD EPYC).", "rev-vdW-DF2 single points on 2 structures in the DFT code, with a search for lower electronic states (153 atoms): 948 s on 16 vCPUs (AMD EPYC).", "optB88-vdW single points on 2 structures in the DFT code, with a search for lower electronic states (153 atoms): 850 s on 16 vCPUs (AMD EPYC).", "RPBE single points on 2 structures in the DFT code, with a search for lower electronic states (153 atoms): 899 s on 16 vCPUs (AMD EPYC).", "r²SCAN+rVV10 relaxation of a molecule in the DFT code, with the learned potential PET-MAD choosing the steps (10 atoms): 21 s on 8 vCPUs (AMD EPYC).", "r²SCAN+rVV10 single point of a molecule in the DFT code, with a search for lower electronic states (10 atoms): 77 s on 8 vCPUs (Intel Xeon).", "rev-vdW-DF2 single point of a molecule in the DFT code, with a search for lower electronic states (10 atoms): 14 s on 8 vCPUs (AMD EPYC).", "optB88-vdW single point of a molecule in the DFT code, with a search for lower electronic states (10 atoms): 14 s on 8 vCPUs (AMD EPYC).", "RPBE single point of a molecule in the DFT code, with a search for lower electronic states (10 atoms): 8 s on 8 vCPUs (AMD EPYC).", "rev-vdW-DF2 single points on 3 structures in the DFT code, with a search for lower electronic states (153 atoms): 1,787 s on 16 vCPUs (Intel Xeon).", "optB88-vdW single points on 3 structures in the DFT code, with a search for lower electronic states (153 atoms): 1,382 s on 16 vCPUs (AMD EPYC).", "RPBE single points on 3 structures in the DFT code, with a search for lower electronic states (153 atoms): 1,768 s on 16 vCPUs (Intel Xeon).", "r²SCAN+rVV10 force constants by finite differences in the DFT code, 2 runs (153 atoms): 1,631 to 2,977 s each on 16 vCPUs (AMD EPYC, Intel Xeon)."]}